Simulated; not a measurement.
{"formula": "KSbF4", "space_group": "Pmmn", "property": "dielectric response", "method": {"name": "r²SCAN perturbation theory, at 0 K", "program": "dft", "known_error": "In our tests against measurements, in r²SCAN, electronic permittivities of main-group and closed-shell compounds were typically 4% too high (65 crystals), and static ones under 20 were 4% off (85, mostly measured at room temperature)."}, "notes": ["The indices and the reflectance, at normal incidence, hold well below the gap and above the vibrations, and the polarisability is by Clausius and Mossotti's relation. A single permittivity is a mean over directions, and the single index and the reflectance follow from the mean electronic permittivity. The principal indices are listed lowest first, and the birefringence is their spread.", "Tensors have x along a and y in the plane of a and b, and a Born tensor is that of the atom at its site's listed position, with a row for each direction of the field. An element's sites are numbered in the structure's order.", "The listed frequencies are harmonic, at Γ and transverse, with each degenerate set given once. Stability away from Γ wasn't calculated.", "The values leave out spin–orbit coupling.", "The remaining notes are on the crystal's structure and ground state.", "The gap of a halide in r²SCAN is typically 25 to 35% too narrow, by our tests."], "values": {"static_permittivity": 8.99, "electronic_permittivity": 2.37, "ionic_permittivity": 6.62, "refractive_index": 1.54, "principal_refractive_indices": [1.534, 1.536, 1.547], "birefringence": 0.014, "reflectance_below_the_gap": 0.045, "electronic_polarisability_Å3_per_formula_unit": 7.92, "static_permittivity_tensor": [[10.4, 0, 0], [0, 10.6, 0], [0, 0, 5.93]], "electronic_permittivity_tensor": [[2.39, 0, 0], [0, 2.35, 0], [0, 0, 2.36]], "born_charges_e": [{"site": "K1", "mean": 1.23, "tensor": [[1.24, -0.21, 0.01], [-0.22, 1.27, 0], [0.05, 0.09, 1.16]]}, {"site": "K2", "mean": 1.26, "tensor": [[1.34, 0, 0], [0, 1.28, -0.03], [0, -0.04, 1.17]]}, {"site": "Sb1", "mean": 3.55, "tensor": [[3.91, 0, 0], [0, 3.4, 0.47], [0, 0.5, 3.32]]}, {"site": "Sb2", "mean": 3.57, "tensor": [[3.57, 0, 0.51], [0, 3.78, 0], [0.53, 0, 3.36]]}, {"site": "F1", "mean": -1.1, "tensor": [[-0.7, 0, 0], [0, -0.87, 0.26], [0, 0.39, -1.72]]}, {"site": "F2", "mean": -1.12, "tensor": [[-1.0, 0, -0.28], [0, -0.63, 0], [-0.4, 0, -1.75]]}, {"site": "F3", "mean": -1.38, "tensor": [[-1.54, 0.79, 0.87], [0.83, -1.36, -0.72], [0.76, -0.6, -1.25]]}, {"site": "F4", "mean": -1.15, "tensor": [[-1.42, 0.76, 0.05], [0.68, -1.3, -0.02], [0.2, -0.21, -0.73]]}, {"site": "F5", "mean": -1.16, "tensor": [[-1.22, -0.7, -0.09], [-0.62, -1.46, -0.13], [-0.25, -0.29, -0.79]]}], "infrared_active_frequencies_cm-1": [30, 48, 52, 55, 65, 71, 72, 78, 81, 84, 85, 94, 95, 99, 103, 106, 110, 121, 123, 128, 135, 140, 140, 145, 145, 147, 162, 169, 172, 183, 184, 187, 210, 212, 220, 224, 224, 241, 245, 254, 264, 287, 300, 301, 311, 329, 331, 366, 441, 448, 453, 463, 471, 476, 521, 536, 542, 560], "permittivity_that_each_adds": [0.19, 0.03, 0.02, 0.01, 0.06, 0.01, 0.8, 0.1, 0.01, 0.1, 0.01, 0.33, 0.0, 0.0, 0.1, 0.28, 0.09, 0.18, 0.16, 0.05, 0.72, 0.02, 0.03, 0.69, 0.03, 0.0, 0.0, 0.03, 0.0, 0.02, 0.0, 0.1, 0.03, 0.02, 0.0, 0.36, 0.41, 0.41, 0.25, 0.0, 0.33, 0.0, 0.0, 0.0, 0.0, 0.08, 0.09, 0.18, 0.06, 0.0, 0.05, 0.07, 0.01, 0.02, 0.02, 0.04, 0.02, 0.0], "other_optical_frequencies_cm-1": [27, 33, 36, 41, 47, 49, 54, 59, 61, 61, 65, 69, 77, 81, 82, 83, 83, 89, 90, 93, 96, 100, 101, 105, 109, 110, 121, 128, 129, 129, 133, 142, 143, 143, 152, 159, 162, 169, 171, 171, 177, 177, 180, 184, 185, 205, 205, 207, 213, 214, 214, 216, 224, 225, 250, 251, 256, 281, 288, 293, 296, 299, 303, 303, 313, 315, 330, 346, 357, 432, 432, 445, 446, 453, 469, 475, 486, 488, 491, 521, 525, 547, 557], "highest_polar_longitudinal_frequency_cm-1": 569}, "structure": {"origin_choice": 2, "cell": {"a": 11.538, "b": 16.164, "c": 4.542}, "sites": [["K", "4c", 0, 0, 0], ["K", "4e", 0.25, 0.1332, 0.3908], ["Sb", "4e", 0.25, 0.5958, 0.5718], ["Sb", "4f", 0.4998, 0.25, 0.9452], ["F", "4e", 0.25, 0.5398, 0.9524], ["F", "4f", 0.0787, 0.25, 0.3297], ["F", "8g", 0.0959, 0.651, 0.8104], ["F", "8g", 0.117, 0.1587, 0.8793], ["F", "8g", 0.1319, 0.5082, 0.482]], "relaxed_in": "r²SCAN", "starting_structure": "a measured one from the Crystallography Open Database"}, "ground_state": {"method": "r²SCAN", "program": "dft", "energy_above_hull_meV_per_atom": 0, "magnetic_order": "none"}, "notes_on_the_results": {"notes": ["Of the 6.62 that the ions add to the mean permittivity, 0.80 comes from the vibration at 72 cm⁻¹ (kinetic energy 70% F and 21% Sb), 0.72 from that at 135 cm⁻¹ (71% K and 26% F) and 0.69 from that at 145 cm⁻¹ (73% K and 25% F). The lowest vibration that adds 0.1 or more is at 30 cm⁻¹ (44% Sb, 37% F and 19% K), and adds 0.19. The polar vibrations' mean frequency, weighted by what each adds and taken over inverse squares, is 101 cm⁻¹.", "The lowest optical vibration's kinetic energy is 53% Sb, 33% F and 14% K, and the highest one's 84% F and 16% Sb.", "The structure's symmetry forbids piezoelectricity."]}, "run_times": {"this_property": ["r²SCAN DFPT Γ-point phonons, permittivity and Born charges with their ground state (48 atoms, 12 k-points, further k-points of its own for the field's response): 10 s on one H100 GPU."]}}